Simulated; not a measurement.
{"formula": "CaZn2", "space_group": "Imma", "property": "shifts of the vibrations at Γ with pressure", "method": {"name": "harmonic modes at Γ, from force constants by perturbation theory in r²SCAN, in cells with 2% less and more volume, with the shape and atoms relaxed", "program": "Our DFT code, with our own scripts for the modes and their slopes", "known_error": "In our only test on a metal, Sb, the slope was nearly twice the measured one, while in 14 insulators without moments, half of 62 measured slopes, all under 10 cm⁻¹ per GPa, were met within 0.4."}, "notes": ["A Grüneisen parameter is −d ln ν/d ln V, and a slope is that times the frequency over the bulk modulus, both at zero pressure and 0 K.", "In our tests, two codes' Grüneisen parameters differed by up to 0.15 for lines above 170 cm⁻¹, and mostly by up to 0.4 for those from 90 to 150, and none under 90 was compared. For a line near 90 cm⁻¹ that pressure softens fast, they were −5.9 and −4.4.", "In our tests on 20 non-magnetic metals in r²SCAN, 1.5 times the k-points along each axis changed the highest line's Grüneisen parameter by 3% or less in 18, and by 10 and 14% in the other two.", "The k-points can move a metal's low modes far: in our tests a denser mesh raised one by half in one metal, and made a large imaginary one real in another."], "caution": "Some of these results are doubtful; see the notes after them.", "values": {"highest_mode_slope_cm-1_per_GPa": 6.5, "highest_mode_gruneisen_parameter": 1.63, "least_gruneisen_parameter_of_modes_from_50_cm-1": 0.8, "modes": [{"frequency_cm-1": 88, "symmetry": "Ag", "allowed_in": "Raman", "gruneisen_parameter": 3.3, "slope_cm-1_per_GPa": 5.8, "kinetic_energy_and_motion": "Zn 81%, Ca 19%"}, {"frequency_cm-1": 100, "symmetry": "B1g", "allowed_in": "Raman", "gruneisen_parameter": 0.8, "slope_cm-1_per_GPa": 1.6, "kinetic_energy_and_motion": "Zn 100%"}, {"frequency_cm-1": 108, "symmetry": "B3g", "allowed_in": "Raman", "gruneisen_parameter": 0.9, "slope_cm-1_per_GPa": 1.9, "kinetic_energy_and_motion": "Zn 100%"}, {"frequency_cm-1": 110, "symmetry": "B1u", "allowed_in": "infrared", "gruneisen_parameter": 2.7, "slope_cm-1_per_GPa": 6.0, "kinetic_energy_and_motion": "Zn 94%"}, {"frequency_cm-1": 115, "symmetry": "B3g", "allowed_in": "Raman", "gruneisen_parameter": 1.8, "slope_cm-1_per_GPa": 4.0, "kinetic_energy_and_motion": "Zn 79%, Ca 21%"}, {"frequency_cm-1": 118, "symmetry": "B2u", "allowed_in": "infrared", "gruneisen_parameter": 1.2, "slope_cm-1_per_GPa": 2.8, "kinetic_energy_and_motion": "Zn 90%"}, {"frequency_cm-1": 143, "symmetry": "B2g", "allowed_in": "Raman", "gruneisen_parameter": 1.9, "slope_cm-1_per_GPa": 5.5, "kinetic_energy_and_motion": "Zn 53%, Ca 47%"}, {"frequency_cm-1": 156, "symmetry": "Ag", "allowed_in": "Raman", "gruneisen_parameter": 2.3, "slope_cm-1_per_GPa": 7.2, "kinetic_energy_and_motion": "Zn 99%"}, {"frequency_cm-1": 164, "symmetry": "B1u", "allowed_in": "infrared", "gruneisen_parameter": 1.6, "slope_cm-1_per_GPa": 5.2, "kinetic_energy_and_motion": "Ca 71%, Zn 29%"}, {"frequency_cm-1": 167, "symmetry": "B2u", "allowed_in": "infrared", "gruneisen_parameter": 1.7, "slope_cm-1_per_GPa": 5.8, "kinetic_energy_and_motion": "Ca 67%, Zn 33%"}, {"frequency_cm-1": 167, "symmetry": "B3u", "allowed_in": "infrared", "gruneisen_parameter": 1.6, "slope_cm-1_per_GPa": 5.2, "kinetic_energy_and_motion": "Ca 77%, Zn 23%"}, {"frequency_cm-1": 168, "symmetry": "Au", "allowed_in": "neither Raman nor infrared", "gruneisen_parameter": 1.6, "slope_cm-1_per_GPa": 5.2, "kinetic_energy_and_motion": "Zn 100%"}, {"frequency_cm-1": 188, "symmetry": "B2g", "allowed_in": "Raman", "gruneisen_parameter": 1.48, "slope_cm-1_per_GPa": 5.6, "kinetic_energy_and_motion": "Ca 53%, Zn 47%"}, {"frequency_cm-1": 191, "symmetry": "Ag", "allowed_in": "Raman", "gruneisen_parameter": 1.77, "slope_cm-1_per_GPa": 6.8, "kinetic_energy_and_motion": "Ca 80%, Zn 20%"}, {"frequency_cm-1": 198, "symmetry": "B3g", "allowed_in": "Raman", "gruneisen_parameter": 1.63, "slope_cm-1_per_GPa": 6.5, "kinetic_energy_and_motion": "Ca 79%, Zn 21%"}], "bulk_modulus_GPa": 50, "percent_change_of_axes_for_1_percent_of_volume": {"a": 0.26, "b": 0.34, "c": 0.4}}, "structure": {"cell": {"a": 4.536, "b": 7.329, "c": 7.44}, "sites": [["Ca", "4e", 0, 0.25, 0.0516], ["Zn", "8h", 0, 0.0636, 0.6636]], "relaxed_in": "r²SCAN", "starting_structure": "a calculated one from the Materials Project"}, "ground_state": {"method": "r²SCAN", "program": "our DFT code", "energy_above_hull_meV_per_atom": 0, "magnetic_order": "none"}, "notes_on_the_results": {"notes": ["If it's really a metal, free electrons largely hide the infrared lines.", "A separate calculation of its harmonic spectrum, by frozen waves, found no imaginary mode at its own wavevectors.", "The remaining notes are on the crystal's structure and ground state.", "Only estimates put some other structures of this formula higher, so one may still be lower. They rest on stored DFT results in ABINIT's r²SCAN, shifted by a fit to the scale of our DFT code's r²SCAN. Only the shift depends on structures that a learned potential relaxed."]}, "run_times": {"this_property": ["Our DFT code, r²SCAN relaxation in a fixed cell, 6 runs (6 atoms, 768 k-points): from 10 s to 14 s (both of those: 3 steps) on 16 vCPUs (AMD EPYC), summing to 66 s.", "Our DFT code, r²SCAN DFPT Γ-point phonons with their ground state, 3 runs (6 atoms, 768 k-points): 3.9 to 4.4 min each on 16 vCPUs (AMD EPYC), summing to 12 min.", "Together these used 3.6 vCPU-hours."]}}